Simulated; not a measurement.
{"formula": "Li2VI4", "space_group": "Cmmm", "property": "magnetic ordering temperature, exchange couplings and magnons", "method": {"name": "r²SCAN+U+rVV10 (U = 1 eV on V) fit to collinear orders' energies, with a classical Monte Carlo", "program": "The DFT code and UppASD 6.0.2", "known_error": "On oxides and fluorides with a U it was mostly too low, and came within a quarter of the measured ordering temperature for 7 of 9 in our first test but only 1 of 11 in a second, where it gave 0.1 to 2 times the measured one, and it was far too high for a ferromagnetic iodide."}, "notes": ["The couplings are from the energies of collinear orders, with the relaxed crystal held. 16 runs were made, in cells of up to 28 atoms. The k-meshes have 16 to 36 points.", "The magnons are from linear spin-wave theory without anisotropy.", "The Curie–Weiss temperature is much rougher than an ordering temperature, and can have the wrong sign where couplings compete.", "A coupling's neighbours are the number of such pairs that an atom of its first site has, on average.", "With the same couplings, quantum spins S would have mean-field and Curie–Weiss temperatures (S + 1)/S times as large as these classical ones.", "With a U the couplings and magnons may still be too strong. Classical spins order too low, which can hide that in the temperature.", "The values leave out spin–orbit coupling.", "The remaining notes are on the crystal's structure and ground state.", "In our tests on five chlorides and bromides, the gap in r²SCAN with a U was up to 1.5 eV too narrow.", "r²SCAN+U+rVV10 can choose the wrong magnetic order, or give one to a crystal that really has none."], "structure": {"cell": {"a": 8.385, "b": 11.809, "c": 4.151}, "sites": [["Li", "4e", 0.25, 0.25, 0], ["V", "2c", 0.5, 0, 0.5], ["I", "4g", 0.2617, 0, 0], ["I", "4j", 0, 0.2563, 0.5]], "relaxed_in": "r²SCAN+U+rVV10 (U = 1 eV on V)", "starting_structure": "a calculated one, made by putting other elements into a structure from the Materials Project or the Crystallography Open Database and relaxing it with the learned potential PET-OMat"}, "values": {"neel_temperature_K": 7.1, "mean_field_temperature_K": 18, "curie_weiss_temperature_K": 12, "model_keeps_the_order": true, "magnon_bandwidth_meV": 6.7, "fastest_magnon_speed_km_per_s": 0.64, "slowest_magnon_speed_km_per_s": 0.21, "mean_spins_with_what_they_induce_μB": {"V": 3.0}, "chief_couplings": [{"pair": "V–V", "distance_Å": 4.15, "neighbours": 2, "spins": "parallel", "J_meV": 2.31}, {"pair": "V–V", "distance_Å": 8.3, "neighbours": 2, "spins": "parallel", "J_meV": -0.29}, {"pair": "V–V", "distance_Å": 8.35, "neighbours": 8, "spins": "opposed", "J_meV": -0.09}, {"pair": "V–V", "distance_Å": 8.39, "neighbours": 2, "spins": "parallel", "J_meV": -0.05}]}, "ground_state": {"method": "r²SCAN+U+rVV10", "program": "dft", "energy_above_hull_meV_per_atom": 3, "magnetic_order": "antiferromagnetic"}, "notes_on_the_results": {"notes": ["They are fitted to E = −Σ J e·e over pairs of unit vectors, so a positive J favours parallel spins. There are 5 couplings, out to 8.4 Å, which take in those of longer bonds. Of the couplings, 1 is too small to tell from none, and taken as none. The fit misses the energies by 0.03 meV per spin, where those energies span 5.4 meV per spin.", "All of one atom's couplings add up to: V +4.69 meV. In such a sum each counts as positive where it favours this order. In the model, parallel spins lie 0.76 meV per spin above this order, with the structure held.", "In the model this order is stable against every small turn, so no spiral, canting or other order lies lower."]}, "run_times": {"this_property": ["r²SCAN+U+rVV10 single point, 8 runs (14 atoms, spin-polarised): from 21 s (3×3×3 k-mesh) to 40 s (30 k-points) on 4 vCPUs (Intel Xeon), summing to 3.9 min.", "r²SCAN+U+rVV10 single point, 8 runs (spin-polarised): from 6 s to 19 s (both of those: 28 atoms, 16 k-points) on 16 vCPUs, summing to 98 s.", "UppASD, classical Heisenberg Monte Carlo temperature scan with the model's ground state and spin waves (2 spins and 14 couplings per cell, supercells of some thousands of spins): 22 s on 16 vCPUs (AMD EPYC).", "Together these used 48 vCPU-minutes."]}}